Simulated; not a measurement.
{"formula": "CaP5", "space_group": "P2_1/m", "property": "relaxed structure and formation energy", "method": {"name": "r²SCAN", "program": "dft", "known_error": "On compounds other than oxides and halides in our tests, it missed measured formation enthalpies by 0.06 eV per atom and volumes by 1.6% on average. Its competing phases and elements may have used any of our builds. Put on one zero, their energies agreed within 0.13 meV per atom in nine of ten, but about one magnetic run in fifty ended in another state."}, "notes": ["The hull is built from a list of measured and predicted phases of these elements, in the same method. Most of those were relaxed by a learned potential and then loosely by DFT, which in a few left the potential's cell as it was.", "The states at the Fermi level are averaged over about 0.1 eV.", "A label such as P1 counts that element's sites, in the structure's order.", "The formation energy is relative to fcc Ca and black P (measured enthalpies usually start from red P or else from white P, which lies higher)."], "structure": {"cell": {"a": 4.832, "b": 9.686, "c": 5.487, "beta": 104.74}, "sites": [["Ca", "2e", 0.0576, 0.25, 0.3743], ["P", "2e", 0.2835, 0.25, 0.9213], ["P", "4f", 0.3144, 0.5578, 0.4095], ["P", "4f", 0.3786, 0.5922, 0.0306]], "relaxed_in": "r²SCAN", "before_relaxation": {"source": "a calculated one from the Alexandria database", "space_group": "P2_1/m", "cell": {"a": 4.796, "b": 9.721, "c": 5.494, "beta": 104.88}, "sites": [["Ca", "2e", 0.0622, 0.25, 0.3752], ["P", "2e", 0.2796, 0.25, 0.9204], ["P", "4f", 0.3121, 0.5587, 0.41], ["P", "4f", 0.3762, 0.5924, 0.029]]}}, "values": {"formation_energy_eV_per_atom": -0.453, "energy_above_hull_meV_per_atom": 61, "cohesive_energy_eV_per_atom": 3.62, "band_gap_eV": 0.0, "states_at_fermi_level_per_eV_per_atom": 0.28, "unenhanced_sommerfeld_coefficient_mJ_per_K2_per_mol_of_atoms": 0.66, "density_g_per_cm3": 2.61, "volume_Å3_per_atom": 20.69, "magnetic_order": "none", "dimensions_of_bonding": 3, "is_polar": false, "nearest_neighbours_Å": {"P–P": 2.13, "Ca–P": 2.92}, "neighbours": {"Ca": "10 P at 2.92 to 3.50 Å [3 more P at 3.93 to 3.99 Å]", "P1": "2 P at 2.20 Å (88° apart) and 2 Ca at 2.92 and 2.96 Å", "P2": "2 P at 2.13 and 2.20 Å (102° apart) and 3 Ca (1 at 3.03, 1 at 3.22 and 1 at 3.50 Å)", "P3": "3 P (2 at 2.20 and 1 at 2.21 Å) and 1 Ca at 3.05 Å"}, "lowest_mixture_of_other_formulas": [{"formula": "CaP7", "space_group": "P2_1/c", "share_of_atoms": 0.667, "formation_energy_eV_per_atom": -0.395, "structure_is_by_analogy": true}, {"formula": "CaP3", "space_group": "P-1", "share_of_atoms": 0.333, "formation_energy_eV_per_atom": -0.753, "structure_is_from": "the Materials Project"}], "energy_above_that_mixture_meV_per_atom": 61}, "notes_on_the_results": {"notes": ["DFT reaches this structure both by itself and after a learned potential has taken the relaxation's first steps. No distortion of lower symmetry was looked for, except any that an order of spins or orbitals brings, so the crystal may be unstable against one.", "Through its 10 P, Ca shares edges with 6 Ca, and corners with 2 Ca.", "Another structure of this formula, one built by analogy with a form of YbP₅, in space group P2_1, lies 16 meV per atom below the crystal. That structure has a formation energy of −0.470 eV per atom and 21.3 Å³ per atom, and is listed with 24 atoms in its primitive cell. On its own mesh of k-points, that structure's gap is 0.9 eV in r²SCAN (a full calculation, which looks between those k-points, may find it up to 1 eV narrower, or closed).", "No moments survive from a start with parallel spins. The first, coarse run had moments, which died in the relaxation.", "Its electrons could fill whole bands, but these overlap the next by at least 1.00 eV."]}, "run_times": {"relaxation_and_ground_state": ["The learned potential PET-MAD, first guess at the structure, which DFT may not use (12 atoms): 13 s on 4 vCPUs (Intel Xeon).", "r²SCAN single point, 3 runs (12 atoms): from 13 s (144 k-points, light settings) to 15 s (40 k-points, spin-polarised) on 4 vCPUs (AMD EPYC), summing to 43 s.", "r²SCAN single point, 2 runs (12 atoms): 7 s (384 k-points) and 8 s (144 k-points, spin-polarised, light settings) on 16 vCPUs (AMD EPYC).", "r²SCAN relaxation, 3 runs (12 atoms): from 6 s (60 k-points, 5 steps) to 30 s (168 k-points, spin-polarised, 9 steps) on 16 vCPUs (AMD EPYC), summing to 63 s.", "r²SCAN single point with band energies (12 atoms, 168 k-points, bands at 282 k-points): 10 s on 16 vCPUs (AMD EPYC).", "Together these used 27 vCPU-minutes."]}}